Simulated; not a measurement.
{"formula": "V6SnSb", "space_group": "Pm-3", "property": "electric field gradients and quadrupole couplings", "method": {"name": "r²SCAN", "program": "dft", "known_error": "In our tests on 74 crystals, 83 quadrupole couplings of various elements lay typically 10% from the measured ones, and within 25% four times in five, though small ones can be far off."}, "notes": ["The gradients are for atoms at rest. Vzz is the tensor's principal value of largest size. A coupling is the size of eQVzz/h, for the isotope's tabulated quadrupole moment Q (Stone, IAEA, INDC(NDS)-0833, 2021).", "Spin–orbit coupling is left out, which can move the gradients at and beside Sn and Sb. In our tests it moved some heavy elements' by next to nothing, and Bi's in Bi₂Se₃ by over half."], "values": {"sites": {"V": {"Vzz_1e21_V_per_m2": -1.59, "asymmetry": 0.58, "Vzz_axis": "along ⟨100⟩ (towards a neighbouring V)", "isotope": "51V", "quadrupole_coupling_size_MHz": 2.0, "highest_NQR_line_MHz": 0.415}, "Sn": {"Vzz_1e21_V_per_m2": 0.0}, "Sb": {"Vzz_1e21_V_per_m2": 0.0}}}, "structure": {"cell": {"a": 4.92}, "sites": [["V", "6f", 0.2534, 0, 0.5], ["Sn", "1a", 0, 0, 0], ["Sb", "1b", 0.5, 0.5, 0.5]], "relaxed_in": "r²SCAN", "starting_structure": "a calculated one from the Open Quantum Materials Database"}, "ground_state": {"method": "r²SCAN", "program": "dft", "energy_above_hull_meV_per_atom": 16, "magnetic_order": "none"}, "notes_on_the_results": {"notes": ["By Löwdin's projections, V's d orbitals hold 4.08 electrons, and dxy + dx²−y² − (dxz + dyz)/2 − dz² is −0.10, with z along the axis of Vzz. These counts move charge from anions to cations, so they compare only between sites with like neighbours, and to about 0.03 electron. A positive imbalance makes Vzz more positive, but uneven p orbitals, which aren't counted, often outweigh it."]}, "run_times": {"this_property": ["r²SCAN single point with electric field gradients (8 atoms, 3,456 k-points): 9 s on 16 vCPUs (AMD EPYC).", "r²SCAN single point with electric field gradients (8 atoms, 1,458 k-points): 15 s on 4 vCPUs (AMD EPYC).", "r²SCAN single point (8 atoms, 864 k-points): 14 s on 4 vCPUs (AMD EPYC).", "Together these used 4.3 vCPU-minutes."]}}